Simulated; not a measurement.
{"formula": "Ti6Co2Rh", "space_group": "Immm", "property": "Bader charges", "method": {"name": "r²SCAN, with Bader's analysis of the density", "program": "our DFT code", "known_error": "In our tests on over 100 crystals, our DFT code's and VASP's mean charges of an element differed by 0.01 e in the median, and by about 0.3 e at most, in perchlorates, where our DFT code's match a calculation with all the electrons."}, "notes": ["Sites are numbered by element in the order of the structure's list, and are given only where an element's atoms differ by 0.05 e or more.", "A Bader charge is not an oxidation state: in a salt it's usually smaller, and in an alloy it also counts how the atoms share the space.", "Our own script averages the atoms' charges, and gives any maximum of the density on a bond between two like atoms of a non-metal or metalloid to those atoms.", "Electrons between the atoms, as in an electride, count as an atom's unless the density has a maximum there.", "The remaining notes are on the crystal's structure and ground state.", "r²SCAN puts the magnetic metals Cr, Fe and Co too low in energy beside many of their compounds, so one that has been made can seem unstable, most of all where that element is among its competing phases."], "caution": "The crystal's structure or ground state is in some doubt; see the notes after the results.", "structure": {"cell": {"a": 8.063, "b": 8.152, "c": 8.261}, "sites": [["Ti", "8l", 0, 0.1753, 0.2158], ["Ti", "8m", 0.318, 0, 0.287], ["Ti", "8n", 0.2992, 0.2405, 0], ["Co", "4e", 0.1479, 0, 0], ["Co", "4g", 0, 0.3538, 0], ["Rh", "2b", 0, 0.5, 0.5], ["Rh", "2c", 0.5, 0.5, 0]], "relaxed_in": "r²SCAN", "starting_structure": "a calculated one from the Alexandria database"}, "values": {"mean_charges_e": {"Ti": 1.03, "Co": -1.81, "Rh": -2.54}, "charges_of_unlike_sites_e": {"Ti1": 1.03, "Ti2": 1.11, "Ti3": 0.95, "Co1": -1.62, "Co2": -2.01, "Rh1": -2.25, "Rh2": -2.83}, "mean_basin_volumes_Å3": {"Ti": 12.2, "Co": 18.0, "Rh": 26.4}}, "ground_state": {"method": "r²SCAN", "program": "our DFT code", "energy_above_hull_meV_per_atom": 94, "magnetic_order": "ferromagnetic", "kind_of_order_is_decided_in_this_method": false}, "notes_on_the_results": {"notes": ["The remaining notes are on the crystal's structure and ground state.", "The magnetic order is undecided, since the lowest states are too close to rank with confidence. DFT often gives a metal weak moments that the real one lacks, so this one's may not be real."]}, "run_times": {"this_property": ["Our DFT code, r²SCAN single point with Bader charges (18 atoms, 7×7×7 k-mesh, spin-polarised): 3.2 min on 16 vCPUs (Intel Xeon)."]}}